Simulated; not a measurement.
{"formula": "Y6NiCu2", "space_group": "Immm", "property": "magnetic ground state among collinear orders", "method": {"name": "r²SCAN", "program": "dft", "known_error": "On metals of V to Ni other than oxides and halides in our tests, it told rightly whether a magnet has a net moment or is an antiferromagnet in 82 of 96, made strong magnets' net moments 14% too large on average, and gave moments to 13 of 22 that have no magnetic order. Its competing phases and elements may have used any of our builds. Put on one zero, their energies agreed within 0.13 meV per atom in nine of ten, but about one magnetic run in fifty ended in another state."}, "notes": ["The moments are spins alone, and a site's is that within a sphere whose radius is about 0.4 of its atom's shortest bond.", "A label such as Y3 counts that element's sites, in the structure's order.", "Moments that are too large can reverse the polarisation's sign, as they do in iron.", "In our tests r²SCAN made most magnetic metals' net moments too large, a few by over half. A weak moment can be several times too large, and even a large one may not be real."], "caution": "Some of these results are doubtful; see the notes after them.", "values": {"magnetic_order": "ferromagnetic", "kind_of_order_is_decided_in_this_method": true, "net_moment_μB_per_formula_unit": 0.45, "magnetisation_T": 0.023, "site_moments_μB": {"Y3": 0.04, "Ni1": 0.44, "Ni2": -0.15}, "spin_polarisation_at_fermi_level_percent": -5, "list_of_orders": [{"order": "parallel spins", "energy_meV_per_magnetic_atom": 0}, {"order": "spins opposed in all of the Ni1–Ni1 pairs at 8.32 Å (0.3 μB on Ni)", "energy_meV_per_magnetic_atom": 2.7}, {"order": "spins opposed in 3/4 of the Ni1–Ni1 pairs at 8.32 Å", "energy_meV_per_magnetic_atom": 15.9}, {"order": "spins opposed in half of the Ni1–Ni1 pairs at 8.32 Å", "energy_meV_per_magnetic_atom": 22}]}, "structure": {"cell": {"a": 9.638, "b": 9.557, "c": 9.633}, "sites": [["Y", "8l", 0, 0.3282, 0.3012], ["Y", "8m", 0.1735, 0, 0.2568], ["Y", "8n", 0.1815, 0.2605, 0], ["Ni", "2a", 0, 0, 0], ["Ni", "2d", 0.5, 0, 0.5], ["Cu", "4e", 0.3483, 0, 0], ["Cu", "4h", 0, 0.1184, 0.5]], "relaxed_in": "r²SCAN", "starting_structure": "a calculated one from the Alexandria database"}, "ground_state": {"method": "r²SCAN", "program": "dft", "energy_above_hull_meV_per_atom": 68}, "notes_on_the_results": {"notes": ["By their coarse meshes of k-points, the list's energies can be several meV off.", "The polarisation is averaged over about 0.1 eV, and is negative since it favours the minority spin.", "This is the lowest state found from five collinear starts. The list's distances and energies, per magnetic atom, are from rougher runs with fewer k-points, on the structure relaxed from parallel spins. With the full k-points, and relaxed only where that promised a gain, the best other state lies 6.9 meV per magnetic atom higher. The list leaves out the state without moments, which lies at +26. The atoms that count as magnetic here are half of the Ni."]}}